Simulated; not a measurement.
{"formula": "BaCa2F8", "space_group": "C2/m", "property": "electric field gradients and quadrupole couplings", "method": {"name": "r²SCAN", "program": "dft", "known_error": "In our tests on 74 crystals, 83 quadrupole couplings of various elements lay typically 10% from the measured ones, and within 25% four times in five, though small ones can be far off."}, "notes": ["The gradients are for atoms at rest. Vzz is the tensor's principal value of largest size. A coupling is the size of eQVzz/h, for the isotope's tabulated quadrupole moment Q (Stone, IAEA, INDC(NDS)-0833, 2021). A site's number counts its element's sites in the structure's order.", "The remaining notes are on the crystal's structure and ground state.", "The gap of a halide in r²SCAN is typically 25 to 35% too narrow, by our tests."], "structure": {"cell": {"a": 6.823, "b": 11.217, "c": 4.233, "beta": 90.22}, "sites": [["Ba", "2a", 0, 0, 0], ["Ca", "4h", 0, 0.2863, 0.5], ["F", "4g", 0, 0.2399, 0], ["F", "4i", 0.4325, 0, 0.8631], ["F", "8j", 0.2071, 0.1208, 0.4954]], "relaxed_in": "r²SCAN", "starting_structure": "a calculated one from the Alexandria database"}, "values": {"sites": {"Ba": {"Vzz_1e21_V_per_m2": 12.0, "asymmetry": 0.7, "Vzz_axis": "along a (towards a neighbouring F)", "isotope": "137Ba", "quadrupole_coupling_size_MHz": 68.7, "highest_NQR_line_MHz": 37.1}, "Ca": {"Vzz_1e21_V_per_m2": 3.18, "asymmetry": 0.35, "isotope": "43Ca", "quadrupole_coupling_size_MHz": 3.14, "highest_NQR_line_MHz": 0.664}, "F1": {"Vzz_1e21_V_per_m2": -1.31, "asymmetry": 0.02}, "F2": {"Vzz_1e21_V_per_m2": 56.8, "asymmetry": 0.02}, "F3": {"Vzz_1e21_V_per_m2": 1.72, "asymmetry": 0.58}}}, "ground_state": {"method": "r²SCAN", "program": "dft", "energy_above_hull_meV_per_atom": 87, "magnetic_order": "none"}, "run_times": {"this_property": ["r²SCAN single point with electric field gradients (11 atoms, 240 k-points): 17 s on 4 vCPUs (AMD EPYC)."]}}